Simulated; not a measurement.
{"formula": "CH6Br3HgP", "space_group": "P1", "property": "relaxed structure and formation energy", "method": {"name": "r²SCAN+rVV10", "program": "dft", "known_error": "On molecular and organic crystals with hydrogen in our tests, none with a Hubbard U, it put 14 formation energies 0.1 eV per atom below their measured enthalpies, and made volumes 5% too small, on average. Its competing phases and elements may have used any of our builds. Put on one zero, their energies agreed within 0.13 meV per atom in nine of ten, but about one magnetic run in fifty ended in another state."}, "notes": ["DFT took every step of the relaxation. No distortion of lower symmetry was looked for, except any that an order of spins or orbitals brings, so the crystal may be unstable against one.", "The values with spin–orbit coupling rest on a further run, with no atom moved. All the others leave it out.", "The hull is built from a list of measured and predicted phases of these elements, in the same method. Most of those were relaxed by a learned potential and then loosely by DFT, which in a few left the potential's cell as it was.", "The formation energy leaves out zero-point energy, which matters with so much hydrogen.", "The groups are judged by their atoms' distances, and leave out bonds to metals.", "A label such as Hg1 counts that element's sites, in the structure's order.", "Our list of phases has no other structure of this formula, so none was compared.", "The gap in r²SCAN+rVV10 is typically 20 to 30% too narrow, by our tests."], "caution": "Some of these results are doubtful; see the notes after them.", "structure": {"cell": {"a": 7.091, "b": 8.102, "c": 15.152, "alpha": 90.44, "beta": 75.6, "gamma": 85.02}, "sites": [["Hg", "1a", 0, 0, 0], ["Hg", "1a", 0.3702, 0.3431, 0.5638], ["Hg", "1a", 0.4866, 0.8431, 0.0631], ["Hg", "1a", 0.8708, 0.5127, 0.5081], ["C", "1a", 0.4086, 0.9171, 0.4338], ["C", "1a", 0.5188, 0.4051, 0.9262], ["C", "1a", 0.8836, 0.0191, 0.7587], ["C", "1a", 0.9776, 0.4942, 0.253], ["P", "1a", 0.4958, 0.985, 0.3205], ["P", "1a", 0.4684, 0.4856, 0.8242], ["P", "1a", 0.9113, 0.935, 0.6467], ["P", "1a", 1.0133, 0.4235, 0.138], ["H", "1a", 0.1969, 0.3337, 0.1082], ["H", "1a", 0.3732, 0.7889, 0.4314], ["H", "1a", 0.2765, 0.9966, 0.4656], ["H", "1a", 0.3465, -0.0121, 0.2748], ["H", "1a", 0.2798, 0.5661, 0.8394], ["H", "1a", 0.4385, 0.2968, 0.9452], ["H", "1a", 0.5198, 0.9263, 0.4714], ["H", "1a", 0.4842, 0.355, 0.7607], ["H", "1a", 0.6544, 0.8806, 0.2704], ["H", "1a", 0.4776, 0.4991, 0.9811], ["H", "1a", 0.5549, 0.1449, 0.3213], ["H", "1a", 0.6029, 0.5968, 0.7865], ["H", "1a", 0.6756, 0.3695, 0.9134], ["H", "1a", 0.7404, 0.0884, 0.7806], ["H", "1a", 0.7645, 0.8313, 0.6444], ["H", "1a", 0.9026, 0.0601, 0.5837], ["H", "1a", 0.8282, 0.5508, 0.2776], ["H", "1a", 0.8931, 0.9176, 0.8049], ["H", "1a", 0.8711, 0.3186, 0.13], ["H", "1a", 0.9991, 0.1001, 0.7575], ["H", "1a", 1.0035, 0.5555, 0.0792], ["H", "1a", 1.0005, 0.3884, 0.2945], ["H", "1a", 1.0915, 0.8392, 0.6182], ["H", "1a", 1.081, 0.5847, 0.2563], ["Br", "1a", 0.3268, 0.4191, 0.4061], ["Br", "1a", 0.4117, 0.103, 0.666], ["Br", "1a", 0.423, 0.8957, 0.9046], ["Br", "1a", 0.4657, 0.6381, 0.6194], ["Br", "1a", 0.5048, 0.6084, 0.1719], ["Br", "1a", 0.5821, 0.139, 0.109], ["Br", "1a", 0.8186, 0.225, 0.449], ["Br", "1a", 0.9229, 0.7918, 0.4346], ["Br", "1a", 0.9109, 0.7195, 0.9455], ["Br", "1a", 0.96, 0.4472, 0.6678], ["Br", "1a", 1.0423, 0.2796, 0.9242], ["Br", "1a", 1.0624, 0.95, 0.165]], "relaxed_in": "r²SCAN+rVV10", "before_relaxation": {"source": "a calculated one from the Alexandria database", "space_group": "P1", "cell": {"a": 7.77, "b": 8.44, "c": 15.533, "alpha": 89.99, "beta": 82.49, "gamma": 88.27}, "sites": [["Hg", "1a", 0, 0, 0], ["Hg", "1a", 0.1677, 0.3527, 0.5678], ["Hg", "1a", 0.4919, 0.8518, 0.0535], ["Hg", "1a", 0.6735, 0.515, 0.5093], ["C", "1a", 0.2367, 0.8975, 0.4251], ["C", "1a", 0.4272, 0.3711, 0.9251], ["C", "1a", 0.7199, 0.0285, 0.7431], ["C", "1a", 0.843, 0.5082, 0.239], ["P", "1a", 0.3298, 0.9744, 0.3224], ["P", "1a", 0.3709, 0.4469, 0.8243], ["P", "1a", 0.7268, 0.9487, 0.6355], ["P", "1a", 0.8718, 0.4293, 0.1308], ["H", "1a", 0.0397, 0.3611, 0.1116], ["H", "1a", 0.1208, 0.8311, 0.4163], ["H", "1a", 0.2013, 0.9969, 0.4702], ["H", "1a", 0.2053, 0.0587, 0.281], ["H", "1a", 0.2252, 0.551, 0.8364], ["H", "1a", 0.332, 0.284, 0.9506], ["H", "1a", 0.3332, 0.8194, 0.4509], ["H", "1a", 0.3346, 0.3236, 0.7676], ["H", "1a", 0.3933, 0.8476, 0.2664], ["H", "1a", 0.4273, 0.4685, 0.9721], ["H", "1a", 0.4675, 0.0745, 0.3325], ["H", "1a", 0.5092, 0.5322, 0.7813], ["H", "1a", 0.5577, 0.3148, 0.9139], ["H", "1a", 0.588, 0.0761, 0.7638], ["H", "1a", 0.5974, 0.8357, 0.6332], ["H", "1a", 0.7027, 0.0677, 0.573], ["H", "1a", 0.7106, 0.5591, 0.2528], ["H", "1a", 0.7504, 0.9339, 0.7879], ["H", "1a", 0.7512, 0.3109, 0.1205], ["H", "1a", 0.8152, 0.1221, 0.7427], ["H", "1a", 0.854, 0.5495, 0.069], ["H", "1a", 0.8624, 0.4129, 0.2853], ["H", "1a", 0.888, 0.8706, 0.6108], ["H", "1a", 0.9373, 0.6011, 0.2434], ["Br", "1a", 0.168, 0.3697, 0.4028], ["Br", "1a", 0.2375, 0.1141, 0.6648], ["Br", "1a", 0.3049, 0.873, 0.9119], ["Br", "1a", 0.3582, 0.6074, 0.6171], ["Br", "1a", 0.4123, 0.6025, 0.1482], ["Br", "1a", 0.4763, 0.1327, 0.1229], ["Br", "1a", 0.6618, 0.2358, 0.4441], ["Br", "1a", 0.739, 0.7863, 0.4352], ["Br", "1a", 0.7938, 0.7637, 0.9457], ["Br", "1a", 0.8487, 0.4806, 0.6544], ["Br", "1a", 0.9478, 0.2724, 0.924], ["Br", "1a", 0.9625, 0.9801, 0.1682]]}}, "values": {"formation_energy_eV_per_atom": -0.326, "energy_above_hull_meV_per_atom": 4, "cohesive_energy_eV_per_atom": 2.86, "band_gap_eV": 2.74, "gap_is_direct": true, "least_direct_gap_eV": 2.74, "density_g_per_cm3": 3.87, "volume_Å3_per_atom": 17.49, "magnetic_order": "none", "formation_energy_with_spin_orbit_eV_per_atom": -0.325, "band_gap_with_spin_orbit_eV": 2.69, "least_direct_gap_with_spin_orbit_eV": 2.69, "covalent_groups_of_non_metals_per_formula_unit": {"CH6P": 1}, "dimensions_of_bonding": 1, "is_polar": true, "nearest_neighbours_Å": {"C–H": 1.09, "P–H": 1.39, "Hg–Br": 2.54}, "neighbours": {"Hg1, Hg3 and Hg4": "5 Br (3 at 2.54 to 2.69 and 2 at 3.03 to 3.24 Å)", "Hg2": "5 Br at 2.54 to 3.28 Å", "C1, C2, C3 and C4": "3 H at 1.09 Å and 1 P at 1.78 to 1.79 Å", "P1, P2, P3 and P4": "3 H at 1.39 to 1.41 Å and 1 C at 1.78 to 1.79 Å", "H1, H4, H5, H8, H9, H11, H12, H15, H16, H19, H21 and H23": "1 P at 1.39 to 1.41 Å", "H2, H3, H6, H7, H10, H13, H14, H17, H18, H20, H22 and H24": "1 C at 1.09 Å", "Br1, Br3, Br6, Br7, Br9 and Br12": "2 Hg (1 at 2.56 to 2.68 and 1 at 3.03 to 3.28 Å) (80 to 88° apart)", "Br2, Br5, Br8 and Br11": "1 Hg at 2.54 to 2.55 Å", "Br4 and Br10": "2 Hg at 2.69 to 3.03 Å (83 to 89° apart)"}, "shortest_distances_of_other_pairs_Å": {"Hg–Hg": 3.82}, "lowest_mixture_of_other_formulas": [{"formula": "PH4Br", "space_group": "P4/nmm", "share_of_atoms": 0.375, "formation_energy_eV_per_atom": -0.229, "structure_is_from": "the Materials Project"}, {"formula": "C4H12PBr", "space_group": "P6_3mc", "share_of_atoms": 0.375, "formation_energy_eV_per_atom": -0.288}, {"formula": "HgBr2", "space_group": "Cmc2_1", "share_of_atoms": 0.25, "formation_energy_eV_per_atom": -0.542, "structure_is_from": "the Materials Project"}], "energy_above_that_mixture_meV_per_atom": 4}, "notes_on_the_results": {"notes": ["The crystal's relaxation moved far from the starting structure.", "Through its 5 Br, each Hg shares edges with 2 Hg. That count leaves out C and P.", "The strongest bonds, judged by their lengths, form chains and separate Hg₂Br₆ and CH₆P groups, and the shortest contact between those is H–Br at 2.61 Å. Between atoms other than H it is Hg–Br at 3.12 Å.", "Started from a learned potential's guess instead, DFT ends with 35 of the 48 atoms over 0.15 Å from the places that are given, by up to 2.04 Å for Br, in a cell that is strained by up to 5%. That is 32 meV higher for all 48 atoms together, though on another k-mesh.", "The formation energy is relative to solid Hg, graphite, black P (measured enthalpies usually start from red P or else from white P, which lies higher), H₂ molecules and solid Br₂.", "No moments survive from a start with parallel spins.", "The band gap is direct, at Γ."]}, "run_times": {"relaxation_and_ground_state": ["The learned potential PET-MAD, first guess at the structure, which DFT may not use (48 atoms): 48 s on 4 vCPUs (AMD EPYC).", "r²SCAN+rVV10 single point, 3 runs (48 atoms, 12 k-points): from 20 s to 48 s (spin-polarised) on 16 vCPUs (Intel Xeon), summing to 1.8 min.", "r²SCAN+rVV10 relaxation, 7 runs (48 atoms): from 24 s (18 k-points, 2 steps) to 2.2 min (12 k-points, 17 steps) on 16 vCPUs (Intel Xeon), summing to 7.9 min.", "r²SCAN+rVV10 single point with band energies, 2 runs (48 atoms, 12 k-points): 25 s (bands at 7 k-points) and 68 s (bands at 58 k-points) on 16 vCPUs (Intel Xeon).", "r²SCAN+rVV10+SOC single point with band energies (48 atoms, 12 k-points, bands at 13 k-points): 2.0 min on 16 vCPUs (Intel Xeon).", "Together these used 3.6 vCPU-hours."]}}